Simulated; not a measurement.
{"formula": "TlCrTe2", "space_group": "P-3m1", "property": "Bader charges", "method": {"name": "r²SCAN+rVV10, with Bader's analysis of the density", "program": "our DFT code", "known_error": "In our tests on over 100 crystals, our DFT code's and VASP's mean charges of an element differed by 0.01 e in the median, and by about 0.3 e at most, in perchlorates, where our DFT code's match a calculation with all the electrons."}, "notes": ["A Bader charge is not an oxidation state: in a salt it's usually smaller, and in an alloy it also counts how the atoms share the space.", "Our own script averages the atoms' charges, and gives any maximum of the density on a bond between two like atoms of a non-metal or metalloid to those atoms.", "Electrons between the atoms, as in an electride, count as an atom's unless the density has a maximum there.", "The values leave out spin–orbit coupling.", "The remaining notes are on the crystal's structure and ground state.", "r²SCAN+rVV10 can give a metal moments that are too large, or that the real one lacks, and can choose the wrong order."], "caution": "The crystal's structure or ground state is in some doubt; see the notes after the results.", "values": {"mean_charges_e": {"Tl": 0.45, "Cr": 1.01, "Te": -0.73}, "mean_basin_volumes_Å3": {"Tl": 30.9, "Cr": 12.5, "Te": 35.1}}, "structure": {"cell": {"a": 4.078, "c": 7.891}, "sites": [["Tl", "1a", 0, 0, 0], ["Cr", "1b", 0, 0, 0.5], ["Te", "2d", "1/3", "2/3", 0.3153]], "relaxed_in": "r²SCAN+rVV10", "starting_structure": "a calculated one from the Materials Project"}, "ground_state": {"method": "r²SCAN+rVV10", "program": "our DFT code", "energy_above_hull_meV_per_atom": 0, "magnetic_order": "antiferromagnetic", "kind_of_order_is_decided_in_this_method": false}, "notes_on_the_results": {"notes": ["The remaining notes are on the crystal's structure and ground state.", "The magnetic order is undecided, since the lowest states are too close to rank with confidence."]}, "run_times": {"this_property": ["Our DFT code, r²SCAN+rVV10 single point with Bader charges (16 atoms, 768 k-points, spin-polarised): 58 s on 16 vCPUs (AMD EPYC)."]}}